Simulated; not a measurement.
{"formula": "CuTi(PO4)2", "space_group": "P1", "property": "orbital make-up of the electronic states", "method": {"name": "r²SCAN+U (U = 3 eV on Cu and 1.4 eV on Ti), with Löwdin's projections of the states", "program": "our DFT code", "known_error": "In our tests on eleven compounds of Cr to Ni, VASP's U, which acts on other orbitals than our DFT code's, gave the d states 1 to 9 points more of the valence edge, in one made the lowest empty state another band's, and moved the d states' centre up by up to 0.4 eV and the anion's p down by up to 0.6 in the five where those were compared, while another choice of orbitals often changes a share by 10 to 60% of itself."}, "notes": ["Our DFT code projects the states on free atoms' orbitals, made orthogonal by Löwdin's method, and our own script averages over energy, so counts and shares are approximate.", "A shell's centre is the mean energy of the middle 80% of its filled states, over all its element's atoms, and its marks are the means around their 10% and 90% points. Its count includes its share of the bonds, so a formally empty shell has one too.", "What a shell has below the lowest energy that is counted, as in the 2s bands of N, O and F, is left out, so its count can be short.", "Energies are from the valence-band top, and states are counted down to −12 eV. A shell may have gaps between its marks, so its centre is a mean and needn't be a level. Weight in a distant band can pull a mark far out, and the centre too.", "The U lowers the filled states of the shell that it acts on and raises the empty ones, so these figures depend on its size.", "The shares of the highest filled and the lowest empty state are means over any states that are degenerate with them. Those within 0.3 eV can differ, since a flatter band nearby can outweigh that state.", "The rest of the states lies in shells that aren't named, such as most elements' outer s, or in no orbital, as between the atoms. Most metals' empty p shells aren't projected on, so their neighbours' counts and shares take in part of that weight.", "The remaining notes are on the crystal's structure and ground state.", "In our tests on ten oxides and oxychlorides of divalent Cu, the gap in r²SCAN with a U missed measured ones by 0.4 eV on average, and was from 1.0 too narrow to 0.4 too wide.", "r²SCAN+U can choose the wrong magnetic order, or give one to a crystal that really has none.", "With a U, an order of the d orbitals can distort a crystal far more than it really does."], "caution": "The crystal's structure or ground state is in some doubt; see the notes after the results.", "structure": {"cell": {"a": 8.256, "b": 8.312, "c": 8.538, "alpha": 117.52, "beta": 92.52, "gamma": 117.96}, "sites": [["Cu", "1a", 0, 0, 0], ["Cu", "1a", 0.1314, 0.704, 0.8443], ["Cu", "1a", 0.4976, 0.0019, 0.5052], ["Ti", "1a", 0.3529, 0.2973, 0.6569], ["Ti", "1a", 0.6376, 0.7106, 0.3567], ["Ti", "1a", 0.8551, 0.2911, 0.1535], ["P", "1a", 0.0531, 0.7903, 0.5388], ["P", "1a", 0.2366, 0.4819, 0.0353], ["P", "1a", 0.4522, 0.2149, 0.2618], ["P", "1a", 0.5395, 0.8067, 0.7611], ["P", "1a", 0.7523, 0.5267, 0.9716], ["P", "1a", 0.931, 0.2136, 0.4705], ["O", "1a", 0.0151, 0.5725, 0.381], ["O", "1a", 0.0496, 0.8164, 0.7256], ["O", "1a", 0.0726, 0.2972, 0.0503], ["O", "1a", 0.1033, 0.2038, 0.5325], ["O", "1a", 0.1754, 0.6015, 0.9895], ["O", "1a", 0.255, 0.9733, 0.562], ["O", "1a", 0.2602, 0.0715, 0.1074], ["O", "1a", 0.3055, 0.3628, 0.8842], ["O", "1a", 0.3923, 0.6444, 0.2313], ["O", "1a", 0.3916, 0.8496, 0.8249], ["O", "1a", 0.4397, 0.1728, 0.4218], ["O", "1a", 0.4822, 0.5736, 0.6961], ["O", "1a", 0.5241, 0.4551, 0.3506], ["O", "1a", 0.564, 0.837, 0.5939], ["O", "1a", 0.5937, 0.3489, 0.7785], ["O", "1a", 0.6144, 0.1912, 0.1943], ["O", "1a", 0.6701, 0.6195, 0.1217], ["O", "1a", 0.7294, 0.014, 0.43], ["O", "1a", 0.7406, 0.9672, 0.9207], ["O", "1a", 0.8179, 0.4058, 0.0213], ["O", "1a", 0.8939, 0.815, 0.4754], ["O", "1a", 0.912, 0.7142, 0.9672], ["O", "1a", 0.9339, 0.1825, 0.278], ["O", "1a", 0.9381, 0.4092, 0.6109]], "relaxed_in": "r²SCAN+U (U = 3 eV on Cu and 1.4 eV on Ti)", "starting_structure": "a calculated one from the Alexandria database"}, "values": {"filled_shells": {"Cu 3d": {"electrons_per_atom": 9.1, "centre_eV": -3.78, "lower_mark_eV": -6.0, "upper_mark_eV": -1.6}, "Ti 3d": {"electrons_per_atom": 1.9, "centre_eV": -4.64, "lower_mark_eV": -7.9, "upper_mark_eV": -1.8}, "P 3p": {"electrons_per_atom": 1.0, "centre_eV": -5.78, "lower_mark_eV": -7.2, "upper_mark_eV": -2.7}, "O 2p": {"electrons_per_atom": 5.0, "centre_eV": -3.57, "lower_mark_eV": -7.3, "upper_mark_eV": -1.0}}, "shares_within_0.3_eV_of_the_valence_band_top_percent": {"O 2p": 53, "Cu 3d": 41, "P 3p": 1, "Ti 3d": 1, "the rest": 4}, "shares_within_0.3_eV_of_the_conduction_band_bottom_percent": {"Cu 3d": 72, "O 2p": 21, "Ti 3d": 1, "P 3p": 1, "the rest": 5}, "shares_of_the_highest_filled_state_percent": {"O 2p": 54, "Cu 3d": 40, "P 3p": 1, "Ti 3d": 1, "the rest": 3}, "shares_of_the_lowest_empty_state_percent": {"Cu 3d": 73, "O 2p": 18, "Ti 3d": 3, "P 3p": 1, "the rest": 6}, "other_spins_edge_below_the_valence_band_top_eV": 0.37, "other_spins_edge_above_the_conduction_band_bottom_eV": 1.55, "top_and_bottom_have_opposite_spins": true}, "ground_state": {"method": "r²SCAN+U", "program": "our DFT code", "energy_above_hull_meV_per_atom": 45, "magnetic_order": "ferrimagnetic", "kind_of_order_is_decided_in_this_method": false}, "notes_on_the_results": {"notes": ["The remaining notes are on the crystal's structure and ground state.", "The crystal's relaxation began in space group R3 with 36 atoms in the primitive cell, and didn't keep that symmetry.", "Another structure of this formula, one from the Materials Project in space group P2_1/m, lies 21 meV per atom below the crystal.", "The magnetic order is undecided, since the lowest states are too close to rank with confidence.", "The gap depends on the order: in r²SCAN+U and on the same k-points, another state, with opposed spins and no net moment, has a gap that is 0.07 eV wider.", "The electrons with a U may settle in several states, and this is the lowest that a search found in this cell."]}, "run_times": {"this_property": ["Our DFT code, r²SCAN+U single point with density of states (36 atoms, 100 k-points, 576-point k-mesh for the density of states, spin-polarised): 17 min on 16 vCPUs (Intel Xeon)."]}}